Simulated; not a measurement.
{"formula": "Rb3PbPu3S8", "space_group": "R-3m", "property": "Bader charges", "method": {"name": "r²SCAN+rVV10, with Bader's analysis of the density", "program": "our DFT code", "known_error": "In our tests on over 100 crystals, our DFT code's and VASP's mean charges of an element differed by 0.01 e in the median, and by about 0.3 e at most, in perchlorates, where our DFT code's match a calculation with all the electrons."}, "notes": ["Sites are numbered by element in the order of the structure's list, and are given only where an element's atoms differ by 0.05 e or more.", "A Bader charge is not an oxidation state: in a salt it's usually smaller, and in an alloy it also counts how the atoms share the space.", "Our own script averages the atoms' charges, and gives any maximum of the density on a bond between two like atoms of a non-metal or metalloid to those atoms.", "Electrons between the atoms, as in an electride, count as an atom's unless the density has a maximum there.", "The values leave out spin–orbit coupling.", "The remaining notes are on the crystal's structure and ground state.", "A partly filled 5f shell has several states in r²SCAN, and a calculation can end in one that is up to 0.1 eV per atom above the lowest, with another gap and another ranking of the magnetic orders.", "r²SCAN puts the filled 5f levels of plutonium too high and the empty ones too low, which can close a gap, and then makes its magnetic order unreliable.", "r²SCAN+rVV10 can give a metal moments that are too large, or that the real one lacks, and can choose the wrong order."], "caution": "The crystal's structure or ground state is in some doubt; see the notes after the results.", "structure": {"cell": {"a": 8.222, "c": 22.626}, "sites": [["Rb", "9d", 0.5, 0, 0.5], ["Pb", "3a", 0, 0, 0], ["Pu", "9e", 0.5, 0, 0], ["S", "6c", 0, 0, 0.2692], ["S", "18h", 0.1549, 0.8451, 0.6021]], "relaxed_in": "r²SCAN+rVV10", "starting_structure": "a calculated one from the Alexandria database"}, "values": {"mean_charges_e": {"Rb": 0.82, "Pb": 1.02, "Pu": 1.93, "S": -1.16}, "charges_of_unlike_sites_e": {"S1": -1.23, "S2": -1.13}, "mean_basin_volumes_Å3": {"Rb": 28.8, "Pb": 24.4, "Pu": 19.6, "S": 32.9}}, "ground_state": {"method": "r²SCAN+rVV10", "program": "our DFT code", "energy_above_hull_meV_per_atom": 19, "magnetic_order": "ferromagnetic", "kind_of_order_is_decided_in_this_method": false}, "notes_on_the_results": {"notes": ["The remaining notes are on the crystal's structure and ground state.", "The ground state's moments on plutonium are the spins alone, without the orbital moments that spin–orbit coupling brings. The real moments on plutonium, and their order, may be quite different, or they may vanish.", "The magnetic order is undecided, since an order that lay near or below parallel spins in rougher runs has no final run on this structure.", "A distortion to a lower symmetry strains the crystal by up to 0.8% and shifts atoms by up to 0.01 Å, which is averaged out in the structure that is given.", "Spin–orbit coupling takes the ground state's density of states at the Fermi level from 0.56 to 0.85 per eV per atom. So large a change may come from a sharp peak, and is then unreliable."]}, "run_times": {"this_property": ["Our DFT code, r²SCAN+rVV10 single point with Bader charges (15 atoms, 192 k-points, spin-polarised): 4.1 min on 16 vCPUs (Intel Xeon)."]}}